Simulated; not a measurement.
{"formula": "ScPdSn", "space_group": "P-62m", "property": "Mössbauer parameters", "of": {"nucleus": "119Sn"}, "method": {"name": "r²SCAN", "program": "dft", "known_error": "In our tests its isomer shifts missed 27 measured ones by 0.12 mm/s on average, and its splittings were typically a quarter off, and too large for tin(II)."}, "notes": ["The parameters are for atoms at rest. Velocities are for the γ ray of 23.87 keV. The splitting has the sign of eQVzz, for the excited level's tabulated quadrupole moment Q of −132 mb (Stone, IAEA, INDC(NDS)-0833, 2021).", "The isomer shift is against CaSnO₃ or SnO₂, from the density at the nucleus by a straight line that is fitted to the measured shifts of 27 sites. How well it ranks similar crystals hasn't been tested.", "Spin–orbit coupling is left out, which can move the gradients at and beside Sn. In our tests it moved some heavy elements' by next to nothing, and Bi's in Bi₂Se₃ by over half.", "Where the asymmetry is near 1, the signs and Vzz's axis say little."], "structure": {"cell": {"a": 7.508, "c": 3.583}, "sites": [["Sc", "3f", 0.392, 0, 0], ["Pd", "1a", 0, 0, 0], ["Pd", "2d", "1/3", "2/3", 0.5], ["Sn", "3g", 0.7252, 0, 0.5]], "relaxed_in": "r²SCAN", "starting_structure": "a calculated one from the Alexandria database"}, "values": {"sites": {"Sn": {"isomer_shift_mm_per_s": 1.69, "quadrupole_splitting_mm_per_s": 0.96, "Vzz_1e21_V_per_m2": -10.3, "asymmetry": 0.89, "Vzz_axis": "at right angles to c"}}}, "ground_state": {"method": "r²SCAN", "program": "dft", "energy_above_hull_meV_per_atom": 0, "magnetic_order": "none"}, "notes_on_the_results": {"notes": ["By Löwdin's projections, Sn's valence shell holds 1.40 s and 3.12 p electrons, of which the p orbital along the axis of Vzz holds 1.15 electrons, and the two across it 0.99 each on average. These counts move charge from anions to cations, so they compare only between sites with like neighbours, and to about 0.03 electron. In our tests an imbalance of under 0.2 electron followed the gradient poorly. In a few test crystals an s electron was worth about +3.6 mm/s of shift, and a p electron −0.4."]}, "run_times": {"this_property": ["r²SCAN single point with electric field gradients (9 atoms, 2,783 k-points): 22 s on 16 vCPUs (AMD EPYC).", "r²SCAN single point with electric field gradients (9 atoms, 1,458 k-points): 47 s on 4 vCPUs (AMD EPYC).", "r²SCAN single point (9 atoms, 686 k-points): 43 s on 4 vCPUs (AMD EPYC).", "Together these used 12 vCPU-minutes."]}}